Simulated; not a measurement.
{"formula": "CaNb2O4", "space_group": "Pbcm", "property": "Raman spectrum", "method": {"name": "harmonic modes at Γ, from force constants, Born charges and Raman tensors by perturbation theory in r²SCAN, with Placzek's formula for a powder's areas at 532 nm and 300 K, off resonance", "program": "The DFT code, with our own scripts for the modes, their symmetries and their areas", "known_error": "In our tests on 40 insulators, half of 110 measured Raman lines were met within 1.4%, and nine in ten within 7%; the line of largest area was the one that is measured strongest in 8 of 10 crystals (whose spectra we took from memory), and no efficiency was set against a measured one."}, "notes": ["Strongest means of largest area. Widths aren't calculated, and a narrow line may stand taller.", "Only a few kinds of bond are examined in naming a mode's motion, so it may also stretch others.", "The remaining notes are on the crystal's structure and ground state.", "The gap in r²SCAN is typically 20 to 30% too narrow, by our tests."], "caution": "Some of these results are doubtful; see the notes after them.", "values": {"lines_allowed_by_symmetry": 42, "strongest_line_cm-1": 442, "strongest_line_percent_of_area": 27, "strongest_line_efficiency_1e-9_per_cm_per_sr": 680, "total_efficiency_1e-9_per_cm_per_sr": 2500, "lines": [{"frequency_cm-1": 48, "symmetry": "B2g", "area_percent_of_strongest": null, "kinetic_energy_and_motion": "Nb 76%, O 24%"}, {"frequency_cm-1": 66, "symmetry": "Ag", "area_percent_of_strongest": 4, "kinetic_energy_and_motion": "Nb 77%, O 22%"}, {"frequency_cm-1": 145, "symmetry": "B1g", "area_percent_of_strongest": "<1", "kinetic_energy_and_motion": "Nb 76%, O 20%"}, {"frequency_cm-1": 202, "symmetry": "B2g", "area_percent_of_strongest": "<1", "kinetic_energy_and_motion": "Ca 53%, Nb 37%"}, {"frequency_cm-1": 207, "symmetry": "B1g", "area_percent_of_strongest": "<1", "kinetic_energy_and_motion": "Ca 79%, Nb 15%"}, {"frequency_cm-1": 209, "symmetry": "Ag", "area_percent_of_strongest": 4, "kinetic_energy_and_motion": "Ca 85%"}, {"frequency_cm-1": 219, "symmetry": "Ag", "area_percent_of_strongest": "<1", "kinetic_energy_and_motion": "Ca 49%, Nb 43%"}, {"frequency_cm-1": 223, "symmetry": "B3g", "area_percent_of_strongest": "<1", "kinetic_energy_and_motion": "Ca 94%"}, {"frequency_cm-1": 245, "symmetry": "B2g", "area_percent_of_strongest": "<1", "kinetic_energy_and_motion": "Nb 81%"}, {"frequency_cm-1": 251, "symmetry": "B1g", "area_percent_of_strongest": "<1", "kinetic_energy_and_motion": "Ca 54%, Nb 41%"}, {"frequency_cm-1": 263, "symmetry": "B2g", "area_percent_of_strongest": 4, "kinetic_energy_and_motion": "Nb 49%, Ca 40%"}, {"frequency_cm-1": 270, "symmetry": "B1g", "area_percent_of_strongest": "<1", "kinetic_energy_and_motion": "Nb 49%, Ca 40%"}, {"frequency_cm-1": 276, "symmetry": "B3g", "area_percent_of_strongest": "<1", "kinetic_energy_and_motion": "Nb 85%"}, {"frequency_cm-1": 285, "symmetry": "B1g", "area_percent_of_strongest": "<1", "kinetic_energy_and_motion": "Nb 78%"}, {"frequency_cm-1": 296, "symmetry": "Ag", "area_percent_of_strongest": 4, "kinetic_energy_and_motion": "Ca 56%, Nb 35%"}, {"frequency_cm-1": 337, "symmetry": "B3g", "area_percent_of_strongest": "<1", "kinetic_energy_and_motion": "Nb 87%"}, {"frequency_cm-1": 354, "symmetry": "B1g", "area_percent_of_strongest": "<1", "kinetic_energy_and_motion": "Nb 86%"}, {"frequency_cm-1": 363, "symmetry": "Ag", "area_percent_of_strongest": "<1", "kinetic_energy_and_motion": "Nb 84%"}, {"frequency_cm-1": 409, "symmetry": "B3g", "area_percent_of_strongest": 6, "kinetic_energy_and_motion": "O 100%; stretches Nb–O"}, {"frequency_cm-1": 414, "symmetry": "B1g", "area_percent_of_strongest": 6, "kinetic_energy_and_motion": "O 99%; stretches Nb–O"}, {"frequency_cm-1": 420, "symmetry": "B2g", "area_percent_of_strongest": 2, "kinetic_energy_and_motion": "O 92%; stretches Nb–O"}, {"frequency_cm-1": 426, "symmetry": "B3g", "area_percent_of_strongest": 2, "kinetic_energy_and_motion": "O 92%; stretches Nb–O"}, {"frequency_cm-1": 441, "symmetry": "B2g", "area_percent_of_strongest": 96, "kinetic_energy_and_motion": "O 80%, Nb 20%; stretches Nb–O"}, {"frequency_cm-1": 442, "symmetry": "Ag", "area_percent_of_strongest": 100, "kinetic_energy_and_motion": "O 81%, Nb 18%; stretches Nb–O"}, {"frequency_cm-1": 451, "symmetry": "B3g", "area_percent_of_strongest": 2, "kinetic_energy_and_motion": "O 96%; stretches Nb–O"}, {"frequency_cm-1": 461, "symmetry": "Ag", "area_percent_of_strongest": 12, "kinetic_energy_and_motion": "O 92%; stretches Nb–O"}, {"frequency_cm-1": 461, "symmetry": "B2g", "area_percent_of_strongest": 59, "kinetic_energy_and_motion": "O 88%; stretches Nb–O"}, {"frequency_cm-1": 464, "symmetry": "B3g", "area_percent_of_strongest": "<1", "kinetic_energy_and_motion": "O 95%; stretches Nb–O"}, {"frequency_cm-1": 470, "symmetry": "B1g", "area_percent_of_strongest": 1, "kinetic_energy_and_motion": "O 95%; stretches Nb–O"}, {"frequency_cm-1": 471, "symmetry": "B2g", "area_percent_of_strongest": "<1", "kinetic_energy_and_motion": "O 89%; stretches Nb–O"}, {"frequency_cm-1": 482, "symmetry": "B1g", "area_percent_of_strongest": "<1", "kinetic_energy_and_motion": "O 94%; stretches Nb–O"}, {"frequency_cm-1": 484, "symmetry": "Ag", "area_percent_of_strongest": 27, "kinetic_energy_and_motion": "O 97%; stretches Nb–O"}, {"frequency_cm-1": 485, "symmetry": "B1g", "area_percent_of_strongest": "<1", "kinetic_energy_and_motion": "O 92%; stretches Nb–O"}, {"frequency_cm-1": 494, "symmetry": "B2g", "area_percent_of_strongest": 4, "kinetic_energy_and_motion": "O 93%; stretches Nb–O"}, {"frequency_cm-1": 495, "symmetry": "Ag", "area_percent_of_strongest": "<1", "kinetic_energy_and_motion": "O 88%; stretches Nb–O"}, {"frequency_cm-1": 524, "symmetry": "B1g", "area_percent_of_strongest": "<1", "kinetic_energy_and_motion": "O 88%; stretches Nb–O"}, {"frequency_cm-1": 524, "symmetry": "B3g", "area_percent_of_strongest": "<1", "kinetic_energy_and_motion": "O 93%; stretches Nb–O"}, {"frequency_cm-1": 532, "symmetry": "Ag", "area_percent_of_strongest": 17, "kinetic_energy_and_motion": "O 93%; stretches Nb–O"}, {"frequency_cm-1": 554, "symmetry": "Ag", "area_percent_of_strongest": 11, "kinetic_energy_and_motion": "O 94%; stretches Nb–O"}, {"frequency_cm-1": 562, "symmetry": "B1g", "area_percent_of_strongest": "<1", "kinetic_energy_and_motion": "O 94%; stretches Nb–O"}, {"frequency_cm-1": 654, "symmetry": "Ag", "area_percent_of_strongest": 3, "kinetic_energy_and_motion": "O 99%; stretches Nb–O"}, {"frequency_cm-1": 708, "symmetry": "B1g", "area_percent_of_strongest": "<1", "kinetic_energy_and_motion": "O 80%, Nb 20%; stretches Nb–O"}], "optical_modes_by_where_symmetry_allows_them": {"Raman": "12Ag + 13B1g + 9B2g + 8B3g", "infrared": "8B1u + 12B2u + 11B3u", "neither Raman nor infrared": "8Au"}, "mean_electronic_permittivity": 7.91}, "structure": {"cell": {"a": 5.058, "b": 11.898, "c": 5.844}, "sites": [["Ca", "4d", 0.1915, 0.0037, 0.25], ["Nb", "4c", 0.3439, 0.25, 0], ["Nb", "4d", 0.1597, 0.7464, 0.25], ["O", "4d", 0.4861, 0.8565, 0.25], ["O", "4d", 0.4941, 0.6402, 0.25], ["O", "8e", 0.0074, 0.1379, 0.5043]], "relaxed_in": "r²SCAN", "starting_structure": "a measured one from the Crystallography Open Database"}, "ground_state": {"method": "r²SCAN", "program": "dft", "energy_above_hull_meV_per_atom": 0, "magnetic_order": "none"}, "notes_on_the_results": {"notes": ["Its lines under 50 cm⁻¹ aren't counted among the strongest, in the shares or in the efficiencies. They lie close to the laser's own line, and their areas go nearly as the inverse square of an unsure frequency. As calculated, and in percent of the strongest line above 50 cm⁻¹, the area is 2 at 48 cm⁻¹.", "The line at 441 cm⁻¹ is 96% as strong as the strongest, so a small error could make them change places.", "A spectrum might not resolve the strongest and the line at 440.6 cm⁻¹. As one line, they would have an efficiency of 1324 × 10⁻⁹ per cm and steradian, but only vibrations that symmetry makes equal count as one line here.", "In the vibration at 442 cm⁻¹, with the largest move of an atom taken as 0.1 Å, the first-order changes of length include −0.07 to +0.10 Å for Nb–O (2.11 to 2.16 Å long, and changing most at 2.16) and −0.03 to +0.01 Å for Ca–O (2.27 to 2.43 Å long, and changing most at 2.27).", "With a least direct gap of only 1.78 eV in r²SCAN, the Raman strengths are rough, and in our test a gap of 1.2 eV gave ZnO the wrong strongest line. They grow fast as a gap narrows, so any error in the gap shows in them, and a laser of 2.33 eV that is near the real gap, or above it, gives other strengths, by resonance.", "A separate calculation of its harmonic spectrum, by frozen waves, found no imaginary mode at its own wavevectors."]}, "run_times": {"this_property": ["r²SCAN DFPT Γ-point phonons, permittivity and Born charges with their ground state (28 atoms, 48 k-points, further k-points of its own for the field's response): 2.2 min on 16 vCPUs (AMD EPYC).", "r²SCAN DFPT Raman tensors and χ⁽²⁾ with their ground state (28 atoms, 40 k-points, further k-points of its own for the field's response): 5.4 min on 16 vCPUs (AMD EPYC).", "Together these used 2.0 vCPU-hours."]}}